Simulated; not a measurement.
{"formula": "Ga3AlP4", "space_group": "P-43m", "property": "point defect", "of": {"defect": "P on Ga's site"}, "method": {"name": "r²SCAN supercell at one k-point, searched from several starting structures in PBEsol, corrected for its size, and set against HSE06's band edges, with the energies of the states that are stable or nearly so from a larger supercell of 96 atoms", "program": "VASP 6.6.1, with our DFT code for the band edges and the permittivity, and pydefect 0.10.1 for the correction", "known_error": "This sort of defect wasn't checked systematically, but donors' levels deeper than 0.1 eV were 0.4 eV from measured ones on average, and anion vacancies' 0.6 eV; formation energies were 0.5 eV off for Schottky and Frenkel pairs, nearly all in halides, and a like calculation of neutral oxygen vacancies was 0.8 eV off; those tests had no larger supercell."}, "notes": ["Only the nearest neighbours are listed, so longer bonds may be left out.", "The remaining notes are on the crystal's structure and ground state.", "The gap in r²SCAN is typically 20 to 30% too narrow, by our tests."], "structure": {"cell": {"a": 5.46}, "sites": [["Ga", "3c", 0, 0.5, 0.5], ["Al", "1a", 0, 0, 0], ["P", "4e", 0.25, 0.25, 0.25]], "relaxed_in": "r²SCAN", "starting_structure": "an ordered model of a disordered alloy, made by putting other elements into a structure from the Materials Project or the Crystallography Open Database and relaxing it with the learned potential PET-OMat"}, "values": {"host_band_gap_eV": 2.29, "stable_charges": [2, 1, 0, -1], "transition_levels": [{"charges": "+2/+1", "above_valence_band_eV": 1.06, "below_conduction_band_eV": 1.23}, {"charges": "+1/0", "above_valence_band_eV": 1.37, "below_conduction_band_eV": 0.92}, {"charges": "0/-1", "above_valence_band_eV": 1.95, "below_conduction_band_eV": 0.34}], "formation_energy_with_fermi_level_at_valence_band_top_eV": {"+2": -0.31, "+1": 0.75, "0": 2.13, "-1": 4.08, "-2": 6.53}, "formation_energy_with_fermi_level_in_mid_gap_eV": 1.9, "growth_for_these_energies": {"favours_the_defect": "most", "chemical_potentials_from_elements_at_0_K_eV": {"P": 0.0, "Ga": -1.05}, "in_equilibrium_with": ["elemental P", "solid AlP from the Materials Project"]}, "opposite_growth": {"chemical_potentials_from_elements_at_0_K_eV": {"P": -1.05, "Ga": 0.0}, "in_equilibrium_with": ["elemental Ga", "solid AlP from the Materials Project"], "adds_to_formation_energy_eV": 2.1}, "unpaired_electrons": {"+2": 0, "+1": 1, "0": 0, "-1": 1}, "capture_of_a_carrier": {"charge_before": 2, "captures": "electron", "zero_phonon_line_eV": 1.23, "relaxation_energy_eV": 0.23, "mean_phonon_energy_meV": 38, "huang_rhys_factor": 6.0, "classical_barrier_to_nonradiative_capture_eV": 1.11, "emission_peak_if_radiative_eV": 1.0, "emission_width_at_300_K_eV": 0.28}}, "ground_state": {"method": "r²SCAN", "program": "our DFT code", "energy_above_hull_meV_per_atom": 3, "magnetic_order": "none"}, "notes_on_the_results": {"notes": ["Charges from +2 to −2 were calculated, in a supercell of 48 atoms whose images lie 9.5 Å apart. There, at one mean-value k-point, away from Γ, VASP relaxed 16 defect structures with PBEsol, and then, with r²SCAN, the best at each charge that the defect held. A relaxation stops, often at its first step in the second functional, once it is predicted to gain under 4 meV more in the first or 8 meV in the second, and that gain is counted. One that runs out of steps may have up to 50 meV left. The size correction (after Kumagai and Oba) uses a static permittivity of 10.9.", "Aligned by the mean electrostatic potential, HSE06's valence-band top lies 0.27 eV below r²SCAN's, and its conduction-band bottom 0.13 eV above r²SCAN's, whose gap is 1.89 eV with the supercell's settings. Unless it is said below, a deep level stays put while those edges move, so its depth changes by that edge's shift.", "With r²SCAN, VASP also relaxed the states that are stable or nearly so in a larger supercell, of 96 atoms whose images lie 13.4 Å apart, and corrected them likewise. That changed their energies by +0.04 eV at +2, 0.00 eV at +1, −0.02 eV at 0, −0.01 eV at −1 and +0.10 eV at −2. The results include those changes, while the structures, the relaxation that follows a capture and any other state's energy are the first cell's. Counting from the valence-band top, the first cell alone gave (+2/+1) at 1.10 eV; (+1/0) at 1.39 eV; (0/−1) at 1.94 eV.", "At a charge of +2, it has 4 P at 2.25 Å, where Ga had 4 P at 2.36 Å. At a charge of +1, with one unpaired electron and 78% of the atoms' spin on five P, it has 4 P at 2.33 Å, where Ga had 4 P at 2.36 Å. At a charge of 0, it has 3 P at 2.23 Å, where Ga had 4 P at 2.36 Å, and lies 1.2 Å off the site. At a charge of −1, with one unpaired electron and 56% of the atoms' spin on two P, it has 3 P at 2.25 to 2.38 Å, where Ga had 4 P at 2.36 Å, and lies 1.1 Å off the site.", "These energies put the crystal 3 meV per atom above its competing phases of other formulas, which is within the functional's error, so it is taken as level with them, which narrows the chemical potentials' range or fixes them.", "At a charge of +2 the defect can capture an electron from the conduction-band bottom, which frees 1.23 eV. The atoms then move, by 1.3 amu^½ Å in mass-weighted distance, and give 0.23 eV to phonons, so the emission peaks at 1.00 eV. Of that relaxation, 0.04 eV is the correction for the cell's size, mostly for the ions' polarisation beyond it. The motion and its forces are only those within the cell. By the forces that set off that motion, the phonons' mean energy is 38 meV, and so the Huang–Rhys factor is 6.0. That makes the band 0.22 eV wide at half its height in the cold, and 0.28 eV at 300 K. The two states' parabolas cross 1.1 eV up, which is the classical barrier to capture without light. Any error in HSE06's gap passes into these energies. Stiff modes rule the phonons' mean energy, so the Huang–Rhys factor is a lower bound. In our tests in GaN, this method's emission peaks were 0.15 to 0.9 eV too low.", "With the Fermi level less than 0.15 eV above the valence-band top its energy is below zero, so it would form until it had pushed the Fermi level back."]}, "run_times": {"this_property": ["Our DFT code, r²SCAN single point (8 atoms, 54 k-points): 4 s on 4 vCPUs (AMD EPYC).", "Our DFT code, HSE06 single point with band energies (8 atoms, 54 k-points, bands at 2 k-points): 17 s on 16 vCPUs (AMD EPYC).", "Our DFT code, r²SCAN single point with band energies (8 atoms, 108 k-points, bands at 4 k-points): 5 s on 4 vCPUs (AMD EPYC).", "Our DFT code, r²SCAN DFPT Γ-point phonons, permittivity and Born charges with their ground state (8 atoms, 5×5×5 k-mesh, 5×5×5 k-mesh for the density and further k-points of its own for the field's response): 19 s on 16 vCPUs (AMD EPYC).", "pydefect, finite-size charge corrections, 22 runs: 2 to 3 s each on 4 vCPUs, summing to 53 s.", "Its runs, timed or not, include those on the perfect crystal, and any on an element, but not those behind its hull of competing phases."]}}